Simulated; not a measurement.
{"formula": "SrAg6Si2", "space_group": "P4/mmm", "property": "optical response and colour of a metal", "method": {"name": "r²SCAN", "program": "dft", "known_error": "In our tests on 21 metals, its reflectance near 633 nm missed the measured one by 4 percentage points in the median, but by 19 to 28 in copper, TiN and AuAl₂, and in an earlier test by 38 in VN."}, "notes": ["The spectrum is that of independent particles, without local fields or spin–orbit coupling. The free electrons' damping isn't calculated, but taken as 0.1 eV. The transitions between bands are smeared by 0.1 eV, and their lifetimes, which would smooth peaks and dips, are left out.", "A reflectance is a flat surface's at normal incidence, and the colour is that of its mirror reflection in daylight. They and ε are means over polarisations. The film is free-standing and has that mean ε, and the sunlight is AM1.5G. The sphere is far smaller than the wavelength, and a value for a range is a mean over photon energy.", "r²SCAN puts the filled d bands of Ag too high, so any transitions from them begin too low, in a true metal by some tenths of an eV.", "The lowest plasmon is taken as the first energy at which ε₁ rises through zero with an ε₂ under 2, or under 5 if that zero is sharp."], "structure": {"cell": {"a": 4.434, "c": 8.688}, "sites": [["Sr", "1a", 0, 0, 0], ["Ag", "1b", 0, 0, 0.5], ["Ag", "1d", 0.5, 0.5, 0.5], ["Ag", "4i", 0, 0.5, 0.29], ["Si", "2h", 0.5, 0.5, 0.1367]], "relaxed_in": "r²SCAN", "starting_structure": "a calculated one from the Alexandria database"}, "values": {"unscreened_plasma_energy_of_free_electrons_eV": 5.34, "least_unscreened_plasma_energy_over_polarisations_eV": 5.18, "polarisation_of_plasmon_and_onset": "none, as they are those of the mean ε", "lowest_plasmon_eV": null, "interband_onset_eV": null, "reflectance_percent": {"450 nm": 56, "550 nm": 60, "633 nm": 59, "650 nm": 59}, "permittivity_at_633_nm": {"ε1": -6.4, "ε2": 15}, "interband_ε2": {"0.5 eV": 27, "0.75 eV": 27, "1 eV": 30, "1.25 eV": 26, "1.5 eV": 21, "2 eV": 15, "3 eV": 7.4, "5 eV": 4.8}, "plasmonic_quality_−ε1/ε2_at_633_nm": 0.42, "colour_CIELAB": {"L*": 81, "a*": -1, "b*": 4, "C*": 4}, "sunlight_absorbed_by_an_opaque_piece_percent": 37, "daylight_through_a_10_nm_film_percent": 31, "width_of_hyperbolic_range_eV": 0.0, "absorption_of_a_small_sphere_in_water_um2_per_um3": {"400 to 700 nm": 21, "700 to 1350 nm": 6.9}, "mean_interband_ε2_from_800_to_2500_nm": 26}, "ground_state": {"method": "r²SCAN", "program": "dft", "energy_above_hull_meV_per_atom": 26, "magnetic_order": "none"}, "notes_on_the_results": {"notes": ["The free electrons' plasma energy is 5.34 eV (5.4 across c and 5.2 along c). The mean ε₁ first rises through zero at 7.95 eV, but with an ε₂ of 2.4 that is too damped to count as a plasmon. With such a loss a zero counts only if its width is under a fifth of its energy, and this one's width is 7.73 eV. The mean ε has no plasmon up to 23 eV.", "The mean ε₂ of the transitions between bands is already over 1 at 0.3 eV, the lowest energy that is looked at, so no onset is given.", "At 633 nm, by axis, ε is 0.30 + 16i across c and −20 + 14i along c. Depending on the polarisation, it reflects 49% across c and 79% along c, a contrast of 30 points.", "Between 0.5 and 5 eV, a small sphere of it in water absorbs with its most prominent peak at 3.39 eV, where its cross-section for each volume is 62 μm² per μm³ and ε is −3.3 + 3.4i for the polarisation that absorbs most. By 5 eV that cross-section has risen further, to 100. The sphere's plasmon needs ε₁ near −3.5 and a small ε₂.", "From 7.51 eV to 8 eV, the highest that is looked at, ε₁ is negative for one polarisation and positive for another, and that is the widest of several such stretches. But to count as hyperbolic it has to be larger in size than ε₂ in both, and no such range is 0.05 eV wide. Within that stretch it comes nearest at 7.70 eV, where ε is −0.26 + 2.5i across c and 0.23 + 2.3i along c."]}, "run_times": {"this_property": ["r²SCAN single point with independent-particle optics (9 atoms, 384 k-points, 192-point k-mesh for the optics, 124 bands, k·p interpolation between the k-points): 72 s on 4 vCPUs (AMD EPYC)."]}}